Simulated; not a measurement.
{"formula": "Zn2GaAl6", "space_group": "C2/m", "property": "orbital make-up of the electronic states", "method": {"name": "r²SCAN, with Löwdin's projections of the states", "program": "our DFT code", "known_error": "In our tests on 61 crystals, our DFT code and VASP agreed within 0.05 eV on a centre and 1 point on a share nine times in ten, but another choice of orbitals often changes a share by 10 to 60% of itself, and typically moves a centre by 0.1 eV, or by 0.3 for an early metal's d and 0.7 for a metal's p."}, "notes": ["Our DFT code projects the states on free atoms' orbitals, made orthogonal by Löwdin's method, and our own script averages over energy, so counts and shares are approximate.", "A shell's centre is the mean energy of the middle 80% of its filled states, over all its element's atoms, and its marks are the means around their 10% and 90% points. Its count includes its share of the bonds, so a formally empty shell has one too.", "In our tests against measurement (in arXiv:1505.05245 and arXiv:2007.11150), r²SCAN put the d states of Zn and Cd 1.6 to 3.2 eV too high.", "Energies are from the Fermi level, and states are counted down to −17 eV. A shell may have gaps between its marks, so its centre is a mean and needn't be a level. Weight in a distant band can pull a mark far out, and the centre too.", "Densities of states are of both spins, and are converged to about 5%, except beside narrow peaks and in dips. Those at the Fermi level are averaged over about 0.1 eV, so beside a steep edge they take in its tail.", "The rest of the states lies in shells that aren't named, such as most elements' outer s, or in no orbital, as between the atoms. Most metals' empty p shells aren't projected on, so their neighbours' counts and shares take in part of that weight."], "values": {"filled_shells": {"Zn 3d": {"electrons_per_atom": 9.9, "centre_eV": -7.9, "lower_mark_eV": -8.2, "upper_mark_eV": -7.5}, "Ga 4s": {"electrons_per_atom": 1.2, "centre_eV": -6.1, "lower_mark_eV": -10.3, "upper_mark_eV": -1.4}, "Ga 4p": {"electrons_per_atom": 2.3, "centre_eV": -4.04, "lower_mark_eV": -8.8, "upper_mark_eV": -0.8}, "Al 3p": {"electrons_per_atom": 2.2, "centre_eV": -4.43, "lower_mark_eV": -8.9, "upper_mark_eV": -0.8}}, "states_at_the_fermi_level_per_eV_per_atom": 0.36, "mean_states_per_eV_per_atom_in_ranges_from_the_fermi_level": {"−1.5 to 0 eV": 0.35, "−0.3 to 0 eV": 0.37, "0 to 0.3 eV": 0.36, "0 to 1.5 eV": 0.37}, "shares_at_the_fermi_level_percent": {"Al 3p": 50, "Ga 4p": 9, "Ga 4s": 2, "Zn 3d": 1, "the rest": 38}, "states_at_the_fermi_level_per_eV_per_atom_of_its_element": {"Zn 3d": 0.013, "Ga 4s": 0.078, "Ga 4p": 0.3, "Al 3p": 0.27}}, "structure": {"cell": {"a": 12.701, "b": 2.847, "c": 9.433, "beta": 120.15}, "sites": [["Zn", "4i", 0.3409, 0, 0.7085], ["Ga", "2a", 0, 0, 0], ["Al", "4i", 0.0433, 0, 0.7414], ["Al", "4i", 0.2344, 0, 0.109], ["Al", "4i", 0.3746, 0, 0.4508]], "relaxed_in": "r²SCAN", "starting_structure": "a calculated one from the Alexandria database"}, "ground_state": {"method": "r²SCAN", "program": "our DFT code", "energy_above_hull_meV_per_atom": 105, "magnetic_order": "none"}, "notes_on_the_results": {"notes": ["Within 1.5 eV of the Fermi level the density of states, per eV and atom and averaged over about 0.1 eV, is highest (0.39) at +0.95 eV. Within 1.5 eV of the Fermi level it is lowest (0.34) at the lower end of that range."]}, "run_times": {"this_property": ["Our DFT code, r²SCAN single point with density of states (9 atoms, 13×13×13 k-mesh, 24×24×24 k-mesh for the density of states): 1.7 min on 16 vCPUs (AMD EPYC)."]}}